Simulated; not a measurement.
{"formula": "MnAl3", "space_group": "Pnma", "property": "plasma frequency and Fermi velocity", "method": {"name": "r²SCAN", "program": "The DFT code and BoltzTraP2 26.3.1", "known_error": "In our tests on 28 metals, its plasma frequencies missed the measured ones by 13% in the median and were mostly too high, most of all in the magnets Fe and FeSn, at 1.7 and 2.6 times the measured."}, "notes": ["BoltzTraP2 interpolated the bands from 1020 irreducible k-points. The sums over the Fermi surface are at 300 K, without spin–orbit coupling. The plasma frequency is Drude's, unscreened. All electrons are taken to have one mean free path λ, which isn't calculated. Correlations that make electrons heavier are left out.", "These are the figures of the magnetic order that is given, and can change much with that order.", "The remaining notes are on the crystal's structure and ground state.", "r²SCAN can give a metal moments that are too large, or that the real one lacks, and can choose the wrong order."], "caution": "The crystal's structure or ground state is in some doubt; see the notes after the results.", "structure": {"cell": {"a": 5.053, "b": 8.784, "c": 5.362}, "sites": [["Mn", "4c", 0.1151, 0.25, 0.1243], ["Al", "4c", 0.5769, 0.25, 0.8858], ["Al", "8d", 0.2205, 0.5082, 0.8642]], "relaxed_in": "r²SCAN", "starting_structure": "a calculated one from the Alexandria database"}, "values": {"plasma_frequency_eV": 4.37, "rms_fermi_velocity_1e5_m_per_s": 5.43, "resistivity_times_mean_free_path_1e-16_ohm_m2": 15.4, "lowest_plasma_frequency_eV": 3.55, "highest_plasma_frequency_eV": 4.76, "resistivity_times_mean_free_path_along_best_axis_1e-16_ohm_m2": 13.5, "resistivity_times_mean_free_path_along_worst_axis_1e-16_ohm_m2": 20.5, "spin_polarisation_of_current_percent": 3}, "ground_state": {"method": "r²SCAN", "program": "dft", "energy_above_hull_meV_per_atom": 93, "magnetic_order": "ferromagnetic"}, "notes_on_the_results": {"notes": ["The plasma frequency is 4.76 eV along c, 4.70 along a and 3.55 along b, with a root mean square of 4.37.", "The resistivity times λ is 13.5 × 10⁻¹⁶ Ω m² along c, 13.8 along a and 20.5 along b, with a harmonic mean of 15.4.", "The mean plasma frequency is 3.14 eV for the majority spin and 3.04 eV for the minority spin, which add in squares. In these sums the two spins have 0.19 and 0.18 states per eV and atom, with root-mean-square velocities of 5.42 and 5.43 × 10⁵ m/s. With one relaxation time, the current's spin polarisation is 3%, in favour of the majority spin.", "The remaining notes are on the crystal's structure and ground state.", "The crystal's relaxation moved far from the starting structure.", "Another structure of this formula, one built by analogy with a form of CrAl₃, in space group I4/mmm, lies 88 meV per atom below the crystal."]}, "run_times": {"this_property": ["r²SCAN single point with band energies, 2 runs (16 atoms, 392 k-points, spin-polarised): 2.4 min (bands at 72 k-points) and 2.7 min (bands at 165 k-points) on 4 vCPUs (Intel Xeon).", "r²SCAN single point with band energies, 6 runs (16 atoms, 392 k-points, spin-polarised): from 65 s (bands at 400 k-points) to 87 s (bands at 510 k-points) on 16 vCPUs (Intel Xeon), summing to 7.6 min.", "BoltzTraP2, band interpolation and Boltzmann transport, 4 runs (16 atoms): from 10 s (17 bands, 72 irreducible k-points) to 17 s (18 bands, 1,020 irreducible k-points) on 4 vCPUs (AMD EPYC), summing to 50 s.", "Together these used 2.4 vCPU-hours."]}}